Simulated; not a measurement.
{"formula": "Tl3UF7", "space_group": "Cm", "property": "refractive index and optical absorption", "method": {"name": "r²SCAN+U by independent particles, moved to HSE06's gap, without excitons, local fields, phonons or spin–orbit coupling", "program": "dft", "known_error": "We have no test on magnets, and in our tests on 54 other crystals with direct gaps over 1.2 eV, it missed the refractive index measured below the gap by 3% on average."}, "notes": ["Spin–orbit coupling, which is left out, splits a partly filled f shell, and may change the gap and this spectrum markedly.", "The onsets share the error of HSE06's gap. We have no test on such magnets, and in our tests on four magnetic dioxides of actinides HSE06 missed the measured gap by 0.3 eV on average.", "Coordinates of k are in the reciprocal axes of the conventional cell.", "The remaining notes are on the crystal's structure and ground state.", "The ground state's moments on uranium are the spins alone, without the orbital moments that spin–orbit coupling brings. The real moments on uranium, and their order, may be quite different, or they may vanish.", "In our tests on UO₂, CeO₂ and CeF₃, the gap in r²SCAN+U was about 1 to 3 eV too narrow (against the measured gaps in Chen and Kaltsoyannis, J. Phys. Chem. C 126, 11426, 2022; Lukens et al., Chemical Science, 2023; and Itoh et al., Journal of Luminescence, 2009).", "With spin–orbit coupling a gap in r²SCAN+U is usually too narrow, so it needn't be nearer the real one than the gap without.", "r²SCAN+U can choose the wrong magnetic order, or give one to a crystal that really has none."], "caution": "Some of these results are doubtful; see the notes after them.", "values": {"refractive_index_at_long_wavelengths": 1.73, "electronic_permittivity": 2.98, "refractive_index_at_589_nm": 1.76, "refractive_index_at_589_nm_by_polarisation": {"nearly perpendicular to the bc plane": 1.73, "at 12° from b": 1.76, "at 12° from c": 1.78}, "birefringence_at_long_wavelengths": 0.045, "birefringence_at_589_nm": 0.051, "abbe_number": 35, "onset_of_direct_absorption_at_1_per_μm_eV": 4.48, "onset_above_band_gap_eV": 1.21, "onset_of_direct_absorption_at_10_per_μm_eV": 6.0, "direct_absorption_at_589_nm_per_μm": 0, "efficiency_of_an_ideal_solar_cell_0.5_μm_thick_by_direct_absorption_percent": 0.3}, "structure": {"cell": {"a": 8.475, "b": 8.52, "c": 7.043, "beta": 117.89}, "sites": [["Tl", "2a", 0, 0, 0], ["Tl", "4b", 0.0129, 0.2447, 0.4789], ["U", "2a", 0.4629, 0, 0.9444], ["F", "2a", 0.1493, 0, 0.7623], ["F", "2a", 0.3701, 0, 0.1911], ["F", "2a", 0.6008, 0, 0.7414], ["F", "4b", 0.152, 0.3262, 0.1648], ["F", "4b", 0.3724, 0.2294, 0.7565]], "relaxed_in": "r²SCAN+U (U = 1 eV on uranium)", "starting_structure": "a calculated one from the Alexandria database"}, "ground_state": {"method": "r²SCAN+U", "program": "dft", "energy_above_hull_meV_per_atom": 20, "magnetic_order": "ferromagnetic", "kind_of_order_is_decided_in_this_method": false}, "notes_on_the_results": {"notes": ["Every transition is moved up by 1.29 eV, which makes the least direct gap 3.31 eV, as in HSE06. The band gap in HSE06 is 3.27 eV, and without phonons nothing is absorbed between the two.", "The transition across r²SCAN+U's least direct gap, at the zone-boundary point k = (0.5, 0.5, 0), is forbidden or nearly so: its Kane energy 2|p|²/m is under 0.01 eV. The first transition at that point whose mean Kane energy is 1 eV or more lies 2.99 eV higher.", "Direct absorption that is under 1 per μm, but can still matter in a thick piece, begins at the least direct gap of 3.31 eV.", "Some polarisation reaches 1 per μm at 4.10 eV, but from 4.68 to 5.35 eV none does, and only at 5.45 eV do they all. The first polarisation lies at 15° from c and the last at 20° from a, 68° apart. In between, the strongest absorption falls back to 0.45 per μm, at 4.74 eV.", "Up to 10 eV, the mean ε₂, smoothed by 0.1 eV, has peaks of 3.2 at 6.7 eV, 3.3 at 7.8 eV and 3.5 at 9.6 eV.", "In a magnet one shift for all transitions is crude, and those within an ion's own shell, which colour many such crystals, are missing. Its magnetic order, with its orbitals, has less symmetry than the given structure, and so adds to any difference between polarisations. Domains, or warmth, would average that part out. With Tl and uranium, spin–orbit coupling could lower the edge by anything from almost nothing to about 1.2 eV, and no value from this spectrum is corrected for that. If p, d or f levels of Tl and uranium form a band edge, spin–orbit coupling mixes them, which can brighten a weak or forbidden transition, though not one that parity forbids, and can shrink the spread between polarisations. r²SCAN+U misplaces the f levels of uranium, so the transitions from or to them are unreliable.", "A weaker band lies below the main absorption, and the onset at 1 per μm may be either's.", "The remaining notes are on the crystal's structure and ground state.", "The magnetic order is undecided, since the lowest states are too close to rank with confidence.", "An order of the f orbitals strains the crystal by up to 0.9% and shifts atoms by up to 0.09 Å, which is averaged out in the structure that is given."]}, "run_times": {"this_property": ["HSE06 single point with band energies, 2 runs (11 atoms, 36 k-points, bands at 9 k-points, spin-polarised): 8.4 to 14 min each on 16 vCPUs (AMD EPYC).", "PBEsol+U single point, 2 runs (11 atoms, 12 k-points, spin-polarised): 9 to 25 s each on 4 vCPUs (Intel Xeon).", "PBEsol+U search for the lowest filling of the orbitals (11 atoms, 12 k-points, spin-polarised, light settings): 35 s on 4 vCPUs (Intel Xeon).", "r²SCAN+U single point with independent-particle optics, 2 runs (11 atoms, 210 k-points, spin-polarised): 2.3 min (1 k-point for the optics, 31 empty bands) and 14 min (56 empty bands, k·p interpolation between the k-points) on 16 vCPUs.", "Together these used 10 vCPU-hours."]}}